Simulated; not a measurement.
{"formula": "La5Al2Sn2", "space_group": "Cmce", "property": "relaxed structure and formation energy", "method": {"name": "r²SCAN", "program": "dft", "known_error": "On alloys and other crystals with few anions or none in our tests, it missed measured formation enthalpies by 0.05 eV per atom and volumes by 1.5% on average. Its competing phases and elements may have used any of our builds. Put on one zero, their energies agreed within 0.13 meV per atom in nine of ten, but about one magnetic run in fifty ended in another state."}, "notes": ["A learned potential took the relaxation's first steps, and DFT finished it. No distortion of lower symmetry was looked for, except any that an order of spins or orbitals brings, so the crystal may be unstable against one.", "The values with spin–orbit coupling rest on a further run, with no atom moved. All the others leave it out.", "The hull is built from a list of measured and predicted phases of these elements, in the same method. Most of those were relaxed by a learned potential and then loosely by DFT, which in a few left the potential's cell as it was.", "The states at the Fermi level are averaged over about 0.1 eV.", "A label such as La1 counts that element's sites, in the structure's order.", "The formation energy is relative to double hcp La, fcc Al and grey Sn.", "Our list of phases has no other structure of this formula, so none was compared.", "r²SCAN puts grey tin, the reference for Sn, about 0.1 eV per atom too far below white tin, the metal (against the real difference in Mehl et al., arXiv:2010.07168). So a metal's formation energy can be about 0.1 eV too high for each Sn atom, as our fit to measured intermetallics also finds, with a wide scatter. That changes its energy above the hull only where elemental Sn is a competing phase."], "structure": {"cell": {"a": 16.625, "b": 8.449, "c": 8.448}, "sites": [["La", "4a", 0, 0, 0], ["La", "16g", 0.1405, 0.176, 0.3274], ["Al", "8f", 0, 0.1111, 0.6114], ["Sn", "8d", 0.2041, 0, 0]], "relaxed_in": "r²SCAN", "before_relaxation": {"source": "a calculated one from the Alexandria database", "space_group": "Cmce", "cell": {"a": 16.513, "b": 8.435, "c": 8.406}, "sites": [["La", "4a", 0, 0, 0], ["La", "16g", 0.1395, 0.1796, 0.3248], ["Al", "8f", 0, 0.1115, 0.6125], ["Sn", "8d", 0.207, 0, 0]]}}, "values": {"formation_energy_eV_per_atom": -0.609, "energy_above_hull_meV_per_atom": 85, "cohesive_energy_eV_per_atom": 4.32, "band_gap_eV": 0.0, "states_at_fermi_level_per_eV_per_atom": 0.67, "unenhanced_sommerfeld_coefficient_mJ_per_K2_per_mol_of_atoms": 1.58, "density_g_per_cm3": 5.52, "volume_Å3_per_atom": 32.96, "magnetic_order": "none", "formation_energy_with_spin_orbit_eV_per_atom": -0.613, "band_gap_with_spin_orbit_eV": 0.0, "states_at_fermi_level_with_spin_orbit_per_eV_per_atom": 0.67, "dimensions_of_bonding": 3, "is_polar": false, "nearest_neighbours_Å": {"Al–Al": 2.66, "La–Sn": 3.28}, "neighbours": {"La1": "2 Sn at 3.39 Å, 4 Al (2 at 3.41 and 2 at 3.42 Å) and 8 La (4 at 3.88 and 4 at 3.91 Å)", "La2": "3 Sn (1 at 3.28, 1 at 3.31 and 1 at 3.32 Å), 3 Al (1 at 3.39, 1 at 3.41 and 1 at 3.47 Å) and 3 La (1 at 3.87, 1 at 3.88 and 1 at 3.91 Å)", "Al": "1 Al at 2.66 Å and 8 La at 3.39 to 3.47 Å", "Sn": "7 La at 3.28 to 3.39 Å"}, "lowest_mixture_of_other_formulas": [{"formula": "LaAl", "space_group": "Cmcm", "share_of_atoms": 0.444, "formation_energy_eV_per_atom": -0.466, "structure_is_from": "the Materials Project"}, {"formula": "La5Sn3", "space_group": "P6_3/mcm", "share_of_atoms": 0.296, "formation_energy_eV_per_atom": -0.832, "structure_is_from": "the Materials Project"}, {"formula": "La4Sn3", "space_group": "I-43d", "share_of_atoms": 0.259, "formation_energy_eV_per_atom": -0.931, "structure_is_by_analogy": true}], "energy_above_that_mixture_meV_per_atom": 85}, "notes_on_the_results": {"notes": ["No lower state came from starting with parallel spins."]}, "run_times": {"relaxation_and_ground_state": ["The learned potential PET-MAD, first guess at the structure, which DFT may not use (18 atoms): 15 s on 4 vCPUs (AMD EPYC).", "r²SCAN single point, 2 runs (18 atoms): 18 s (72 k-points, light settings) and 32 s (16 k-points, spin-polarised) on 4 vCPUs (AMD EPYC).", "r²SCAN single point, 3 runs (18 atoms): from 10 s (72 k-points, spin-polarised, light settings) to 24 s (144 k-points) on 16 vCPUs, summing to 46 s.", "r²SCAN relaxation (18 atoms, 90 k-points, 5 steps): 14 s on 16 vCPUs (AMD EPYC).", "r²SCAN single point with band energies (18 atoms, 90 k-points, bands at 91 k-points): 33 s on 16 vCPUs (AMD EPYC).", "r²SCAN single point with density of states (18 atoms, 36 k-points, 288-point k-mesh for the density of states): 16 s on 16 vCPUs (AMD EPYC).", "r²SCAN+SOC single point with density of states (18 atoms, 36 k-points, 288-point k-mesh for the density of states): 57 s on 16 vCPUs (AMD EPYC).", "Together these used 49 vCPU-minutes."]}}